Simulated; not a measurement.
{"formula": "KLaAu2Sb2", "space_group": "P-3m1", "property": "relaxed structure and formation energy", "method": {"name": "r²SCAN+rVV10", "program": "dft"}, "notes": ["A learned potential took the relaxation's first steps, and DFT finished it. No distortion of lower symmetry was looked for, except any that an order of spins or orbitals brings, so the crystal may be unstable against one.", "The values with spin–orbit coupling rest on a further run, with no atom moved. All the others leave it out.", "The hull is built from a list of measured and predicted phases of these elements, in the same method. Most of those were relaxed by a learned potential and then loosely by DFT, which in a few left the potential's cell as it was.", "In our tests the cohesive energies of 22 transition metals missed by 0.4 eV per atom on average, and a compound carries its elements' errors in proportion.", "The states at the Fermi level are averaged over about 0.1 eV.", "Our list of phases has no other structure of this formula, so none was compared."], "values": {"formation_energy_eV_per_atom": -0.843, "energy_above_hull_meV_per_atom": 0, "cohesive_energy_eV_per_atom": 3.9, "band_gap_eV": 0.0, "states_at_fermi_level_per_eV_per_atom": 0.15, "unenhanced_sommerfeld_coefficient_mJ_per_K2_per_mol_of_atoms": 0.35, "density_g_per_cm3": 7.88, "volume_Å3_per_atom": 28.64, "magnetic_order": "none", "formation_energy_with_spin_orbit_eV_per_atom": -0.848, "band_gap_with_spin_orbit_eV": 0.0, "states_at_fermi_level_with_spin_orbit_per_eV_per_atom": 0.15, "dimensions_of_bonding": 3, "is_polar": false, "nearest_neighbours_Å": {"Au–Sb": 2.71, "La–Au": 3.33, "K–Sb": 3.64}, "neighbours": {"K": "6 Sb at 3.64 Å and 6 Au at 3.74 Å", "La": "6 Au at 3.33 Å and 6 Sb at 3.41 Å", "Au": "3 Sb at 2.71 Å, 3 La at 3.33 Å and 3 K at 3.74 Å", "Sb": "3 Au at 2.71 Å, 3 La at 3.41 Å and 3 K at 3.64 Å"}, "lowest_mixture_of_other_formulas": [{"formula": "La3Au3Sb4", "space_group": "I-43d", "share_of_atoms": 0.556, "formation_energy_eV_per_atom": -1.086, "structure_is_from": "the Materials Project"}, {"formula": "K3Au3Sb2", "space_group": "R-3m", "share_of_atoms": 0.444, "formation_energy_eV_per_atom": -0.506, "structure_is_from": "the Materials Project"}], "energy_above_that_mixture_meV_per_atom": -15}, "structure": {"cell": {"a": 4.681, "c": 9.055}, "sites": [["K", "1a", 0, 0, 0], ["La", "1b", 0, 0, 0.5], ["Au", "2d", "1/3", "2/3", 0.2856], ["Sb", "2d", "1/3", "2/3", 0.73]], "relaxed_in": "r²SCAN+rVV10", "before_relaxation": {"source": "a calculated one from the Alexandria database", "space_group": "P-3m1", "cell": {"a": 4.738, "c": 9.263}, "sites": [["K", "1a", 0, 0, 0], ["La", "1b", 0, 0, 0.5], ["Au", "2d", "1/3", "2/3", 0.2917], ["Sb", "2d", "1/3", "2/3", 0.724]]}}, "notes_on_the_results": {"notes": ["The formation energy is relative to bcc K, double hcp La, fcc Au and rhombohedral Sb.", "The relaxed crystal is itself among the listed phases, one from Alexandria.", "No lower state came from starting with parallel spins.", "It has no gap, as the valence and conduction bands overlap, by at least 0.47 eV.", "With spin–orbit coupling it has no gap, as the valence and conduction bands overlap by at least 0.30 eV. Without it there is none, as they overlap by at least 0.47 eV. The two overlaps come from different k-points, so a change in them needn't all be the coupling's."], "on_the_method": {"known_error": "On compounds with a large volume per atom in our tests, it missed measured formation enthalpies by 0.06 eV per atom and volumes by 1.7% on average. Its competing phases and elements may have used any of our builds. Put on one zero, their energies agreed within 0.13 meV per atom in nine of ten, but about one magnetic run in fifty ended in another state."}}, "run_times": {"relaxation_and_ground_state": ["The learned potential PET-MAD, first guess at the structure, which DFT may not use (6 atoms): 12 s on 4 vCPUs (Intel Xeon).", "r²SCAN+rVV10 single point, 5 runs (6 atoms): from 10 s (243 k-points, light settings) to 19 s (576 k-points) on 4 vCPUs (Intel Xeon), summing to 69 s.", "r²SCAN+rVV10 relaxation (6 atoms, 243 k-points, 6 steps): 15 s on 16 vCPUs (Intel Xeon).", "r²SCAN+rVV10 single point with band energies, 2 runs (6 atoms, 375 k-points): 12 s (bands at 161 k-points) and 13 s (bands at 574 k-points) on 16 vCPUs (Intel Xeon).", "r²SCAN+rVV10 single point with band energies (6 atoms, 375 k-points, bands at 16 k-points): 13 s on 4 vCPUs (Intel Xeon).", "r²SCAN+rVV10 single point with density of states (6 atoms, 144 k-points, 1,152-point k-mesh for the density of states): 10 s on 4 vCPUs (Intel Xeon).", "r²SCAN+rVV10+SOC single point with density of states (6 atoms, 144 k-points, 1,152-point k-mesh for the density of states): 33 s on 16 vCPUs (Intel Xeon).", "r²SCAN+rVV10+SOC single point with band energies (6 atoms, 144 k-points, bands at 11 k-points): 13 s on 16 vCPUs (Intel Xeon).", "Together these used 30 vCPU-minutes."]}}